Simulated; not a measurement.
{"case": "Se in place of Si at the interface of Er₃Si₅(11-21) on Si(001)", "method": "The results below are calculated by density functional theory, and not measured. Each follows the name of its functional. The learned potential PET-MAD relaxed 276 starting structures. From its lowest, undistorted sites and displacements of the best, r²SCAN in our DFT code (PAW, 500 eV, Gaussian smearing of 0.1 eV) relaxed 25 to 0.02 eV/Å on a shifted 3×3 k-mesh, and gave the listed sites' values on 6×6. The slab has a dipole correction. Its two ends are held, at the distance that PET-MAD's relaxation or else the clean cell gave, unless r²SCAN's stress across it was over 0.3 GPa and so reset that. HSE06, also in our DFT code, ran on the whole cell at r²SCAN's structures. Its value is its difference from r²SCAN on 2×2, added to r²SCAN's. Band edges are the bulk crystal's in the same functional, placed in the cell by the potential at its atoms. For the lower density, only each region's lowest site, and any undistorted rival of a distorted one, were relaxed again by r²SCAN in a wider cell, with spin where they had it and values on 2×2. The meshes leave a change of under about 0.03 eV between the densities unresolved. Er is trivalent, with its 4f shell in the core, and PET-MAD was given Y in its place. A site has spin only where a moment is given. Nothing has spin–orbit coupling.", "check_against_measurements": "This method failed its check against measurements: r²SCAN missed 14 segregation and partition energies at silicides and germanides by 0.46 eV (root mean square), against 0.28 eV for guessing zero, though nearly all of those rest on one study each and about half weren't at equilibrium. Its shifts at the lowest site missed 22 measured changes in the effective barrier, mostly at unknown densities of dopant, by 0.26 eV, against 0.29 eV for guessing no change, and had the right sign for only 11 of the 15 that were 0.1 eV or more. No measurement tested the segregation energy from the semiconductor's interior, which site is lowest, the barriers themselves, or any value in HSE06 or at the lower density.", "numerical_checks": "In 24 cases at contacts, r²SCAN single points in VASP came within 0.08 eV of our DFT code's for one segregation energy each and any shift, and a finer k-mesh moved those by up to 0.04 eV. A longer search found no lower site for that energy but for a form of Se in Si that only a dense sheet can take. A slab thinner by a fifth moved four dopants' energies at one contact by up to 0.07 eV from the semiconductor's interior and 0.13 eV from the metal's.", "limits": "This is one ordered interface at 0 K, with one dopant atom in each cell. It has no steps, dislocations, vacancies, clusters or second phases, which can dominate a real sample, and nothing tests whether so much of the dopant would dissolve.", "interface": "Calculated figures here are r²SCAN's, unless another method is named. Er₃Si₅ (AlB₂ type with ordered vacancies, space group P-62m, with a = 6.52 and c = 4.12 Å before straining) is laid with its (11-21) face on Si(001), and its [−1 1 0 0] direction along the semiconductor's [0 1 0]. The semiconductor has r²SCAN's own lattice, and the contact is strained to fit it, by −3.7% along that direction and +3.6% across it. This orientation was picked because it fits a small cell, and needn't be the one in which a real film grows. The Si ends in a plane of 4 Si, with 1 bond between those atoms. The next plane has 2 Si, and the one over it 1 Si. At the interface, 1 Si lies off the contact's own sites, and is counted with it. The bonds from the semiconductor to the contact, up to 1.2 times the sum of the covalent radii, are 5 Si–Si of 2.31 to 2.43 Å and 4 Si–Er of 3.00 to 3.33 Å. The contact lacks 1 Si, whose site 2.0 Å over the boundary is empty. The slab has 29 Å of the semiconductor under 15 Å of the contact. The contact's far face is held on the strained crystal's sites, and is bare. Hydrogen closes every bond of the semiconductor's far face. The learned potential PET-MAD searched over where each crystal ends and how the two lie, with single atoms of Er and Si added or removed, and r²SCAN relaxed 10 of its lowest structures. The lowest of those was taken. Short anneals with that potential then found no lower arrangement of the same atoms, and in r²SCAN another is only 0.18 eV higher. Er has its 4f shell in the core, and in that search the learned potential treated it as yttrium. The search may have missed a lower structure, and kept only abrupt ones, so any mixing or further reaction of the two crystals is left out. The structure wasn't compared with a measured one.", "definitions": "The segregation energy is that of the cell with Se on the lowest site found at the interface, less that with it on the lowest found in one side's interior, both in place of Si. It is negative where the dopant prefers the interface, which reaches from about 3.6 Å under the boundary to 3.4 Å over it. The boundary is the height at which Si, below, meets Er₃Si₅. The energies in sites count from that lowest site at the interface. Every cell is neutral and has one dopant, so in an interior too the dopants form a sheet. Its carriers can pass to the other side, 1 to 2 nm away, so that reference isn't a bulk crystal's at a set Fermi level. The shift is the doped cell's barrier for electrons less the clean cell's, from the electrostatic potential at the deep atoms of each side, so that it includes any band bending in the first 1 to 2 nm. The barrier for holes changes by as much the other way. A barrier lies between the Fermi level and a band edge of bulk Si, and is negative where the Fermi level is in that band. Se was also tried in place of Er or as an interstitial, with DFT only where the potential put that near the lowest. Sites that replace different atoms are compared at the chemical potentials that the crystals Si and Er₃Si₅ set.", "warnings": ["HSE06 had a coarse k-mesh here, on which other contacts' shifts were up to about 0.1 eV off.", "Some of these results are doubtful; see the notes after them."], "dopant_density_in_1e14_per_cm2": 1.69, "segregation_energy_eV": {"from the interior of Si": {"r2SCAN": -2.6, "HSE06": -2.76}, "from the interior of Er₃Si₅": {"r2SCAN": 0.0, "HSE06": -0.16}}, "electron_barrier_shift_eV": {"r2SCAN": -0.27, "HSE06": -0.33}, "lowest_site_at_the_interface": {"relaxed_in": "r2SCAN", "place": "the first atomic layer of Er₃Si₅", "sort": "in place of Si", "height_over_the_boundary_A": 0.4, "neighbours": "2 Si at 2.41 to 2.43 Å and 2 Er at 2.85 to 2.86 Å", "replaces_atom": 102, "moved_off_that_site_A": 0.5}, "partition_energy_eV": {"inside Er₃Si₅ less inside Si": {"r2SCAN": -2.6, "HSE06": -2.59}}, "barriers_eV": {"r2SCAN": {"clean": {"for electrons": 0.58, "for holes": 0.2}, "doped": {"for electrons": 0.31, "for holes": 0.47}}, "HSE06": {"clean": {"for electrons": 0.77, "for holes": 0.38}, "doped": {"for electrons": 0.44, "for holes": 0.71}}}, "at_a_lower_density_in_r2SCAN": {"dopant_density_in_1e14_per_cm2": 0.42, "segregation_energy_eV": {"from the interior of Si": -2.67, "from the interior of Er₃Si₅": -0.3}, "electron_barrier_shift_eV": -0.07, "neighbours_at_the_interface": "2 Si at 2.41 Å and 2 Er at 2.81 to 2.88 Å"}, "over_all_sorts_of_site_in_r2SCAN": {"lowest_sort": {"at the interface": "as an interstitial", "inside Si": "in place of Si", "inside Er₃Si₅": "in place of Si"}, "segregation_energy_eV": {"from the interior of Si": -2.72, "from the interior of Er₃Si₅": -0.12}, "electron_barrier_shift_eV": -0.09}, "sites": [{"relaxed_in": "r2SCAN", "place": "the interior of Si", "sort": "in place of Si", "height_over_the_boundary_A": -15.6, "neighbours": "4 Si at 2.56 Å", "replaces_atom": 43, "counts_as_the_interface": false, "energy_eV": {"r2SCAN": 2.6, "HSE06": 2.76}, "raises_the_upper_ends_levels_against_the_lowers_by_eV": {"r2SCAN": 0.66}}, {"relaxed_in": "r2SCAN", "place": "the seventh atomic layer of Si", "sort": "in place of Si", "height_over_the_boundary_A": -8.8, "neighbours": "4 Si at 2.49 to 2.62 Å", "replaces_atom": 70, "counts_as_the_interface": false, "energy_eV": {"r2SCAN": 2.56}, "raises_the_upper_ends_levels_against_the_lowers_by_eV": {"r2SCAN": 0.59}}, {"relaxed_in": "r2SCAN", "place": "the third atomic layer of Si", "sort": "in place of Si", "height_over_the_boundary_A": -3.4, "neighbours": "3 Si at 2.41 to 2.48 Å", "replaces_atom": 88, "largest_move_of_another_atom_A": 0.8, "counts_as_the_interface": true, "energy_eV": {"r2SCAN": 1.86, "HSE06": 1.84}, "electron_barrier_shift_eV": {"r2SCAN": -0.6, "HSE06": -0.79}}, {"relaxed_in": "r2SCAN", "place": "the first atomic layer of Si", "sort": "in place of Si", "height_over_the_boundary_A": -0.6, "neighbours": "2 Si at 2.39 to 2.42 Å and 2 Er at 3.12 to 3.18 Å", "replaces_atom": 97, "moved_off_that_site_A": 0.5, "largest_move_of_another_atom_A": 1.2, "counts_as_the_interface": true, "energy_eV": {"r2SCAN": 0.72}, "electron_barrier_shift_eV": {"r2SCAN": -0.29}}, {"relaxed_in": "r2SCAN", "place": "the first atomic layer of Er₃Si₅", "sort": "in place of Si", "height_over_the_boundary_A": 0.4, "neighbours": "2 Si at 2.41 to 2.43 Å and 2 Er at 2.85 to 2.86 Å", "replaces_atom": 102, "moved_off_that_site_A": 0.5, "counts_as_the_interface": true, "energy_eV": {"r2SCAN": 0.0, "HSE06": 0.0}, "electron_barrier_shift_eV": {"r2SCAN": -0.27, "HSE06": -0.33}}, {"relaxed_in": "r2SCAN", "place": "the interface", "sort": "as an interstitial", "height_over_the_boundary_A": 0.6, "neighbours": "1 Si at 2.31 Å and 2 Er at 2.72 to 2.80 Å", "largest_move_of_another_atom_A": 1.3, "counts_as_the_interface": true, "energy_eV": {"r2SCAN": -0.12, "HSE06": -0.12}, "electron_barrier_shift_eV": {"r2SCAN": -0.09, "HSE06": -0.11}}, {"relaxed_in": "r2SCAN", "place": "the third atomic layer of Er₃Si₅", "sort": "in place of Si", "height_over_the_boundary_A": 1.9, "neighbours": "2 Si at 2.42 to 2.69 Å and 4 Er at 2.96 to 3.17 Å", "replaces_atom": 103, "counts_as_the_interface": true, "energy_eV": {"r2SCAN": 0.23}, "electron_barrier_shift_eV": {"r2SCAN": -0.09}}, {"relaxed_in": "r2SCAN", "place": "the third atomic layer of Er₃Si₅", "sort": "in place of Si", "height_over_the_boundary_A": 2.1, "neighbours": "1 Si at 2.40 Å and 3 Er at 2.81 to 2.87 Å", "replaces_atom": 105, "moved_off_that_site_A": 0.8, "counts_as_the_interface": true, "energy_eV": {"r2SCAN": 0.32}, "electron_barrier_shift_eV": {"r2SCAN": 0.02}}, {"relaxed_in": "r2SCAN", "place": "the third atomic layer of Er₃Si₅", "sort": "in place of Si", "height_over_the_boundary_A": 2.4, "neighbours": "1 Si at 2.40 Å and 5 Er at 2.91 to 3.05 Å", "replaces_atom": 104, "moved_off_that_site_A": 0.4, "largest_move_of_another_atom_A": 1.4, "counts_as_the_interface": true, "energy_eV": {"r2SCAN": 0.34}, "electron_barrier_shift_eV": {"r2SCAN": -0.09}}, {"relaxed_in": "r2SCAN", "place": "the interior of Er₃Si₅", "sort": "in place of Si", "height_over_the_boundary_A": 7.8, "neighbours": "6 Er at 2.95 to 3.20 Å", "replaces_atom": 120, "largest_move_of_another_atom_A": 1.2, "counts_as_the_interface": false, "energy_eV": {"r2SCAN": 0.0, "HSE06": 0.16}}], "change_in_an_electrons_potential_energy": {"about": "In r²SCAN, with the dopant on that lowest site: the median over the other atoms in slices of 4 Å, against the deep atoms of Si.", "height_over_the_boundary_A": [-29, -26, -22, -18, -14, -10, -6, -2, 2, 6, 10, 14], "eV": [0.0, 0.0, 0.0, 0.0, 0.0, 0.0, 0.0, -0.01, 0.18, 0.25, 0.27, 0.28]}, "structures": {"about": "Cartesian positions in Å, both relaxed in r²SCAN. The doped one has the lowest site at the interface, and began from PET-MAD's relaxed structure. Atoms count from 1.", "cell": [[7.6993, 0.0, 0.0], [0.0, 7.6993, 0.0], [0.0, 0.0, 58.9271]], "boundary_z": 36.98, "held_atoms": [1, 2, 9, 10, 17, 18, 25, 26, 33, 34, 35, 36, 37, 38, 39, 40, 138, 139, 140, 141, 142, 143, 144, 145], "clean": ["Si 1.615 5.769 7.873", "Si 1.963 7.694 9.159", "Si 3.884 3.845 10.519", "Si 3.847 5.770 11.878", "Si 5.772 1.921 13.239", "Si 5.775 3.846 14.600", "Si 0.000 7.695 15.962", "Si 7.700 1.922 17.323", "Si 1.615 1.920 7.874", "Si 1.963 3.845 9.159", "Si 3.884 7.695 10.518", "Si 3.847 1.920 11.879", "Si 5.772 5.770 13.239", "Si 5.775 7.695 14.600", "Si 0.000 3.846 15.962", "Si 7.700 5.770 17.324", "Si 5.465 5.769 7.873", "Si 5.813 7.694 9.159", "Si 0.034 3.845 10.518", "Si 7.697 5.770 11.878", "Si 1.922 1.921 13.239", "Si 1.925 3.846 14.600", "Si 3.850 7.695 15.961", "Si 3.850 1.921 17.321", "Si 5.465 1.920 7.873", "Si 5.813 3.845 9.159", "Si 0.034 7.695 10.518", "Si 7.697 1.920 11.878", "Si 1.922 5.770 13.239", "Si 1.925 7.695 14.600", "Si 3.850 3.846 15.961", "Si 3.849 5.771 17.322", "H 0.142 5.769 7.671", "H 2.182 5.769 6.500", "H 2.180 1.920 6.500", "H 0.142 1.920 7.673", "H 3.991 5.769 7.671", "H 6.031 5.769 6.500", "H 3.992 1.920 7.669", "H 6.032 1.920 6.500", "Si 1.926 5.771 18.685", "Si 1.926 7.697 20.045", "Si 3.851 3.846 21.412", "Si 3.851 5.774 22.771", "Si 5.779 1.920 24.134", "Si 5.778 3.849 25.491", "Si 0.004 7.696 26.875", "Si 0.005 1.936 28.227", "Si 1.942 5.762 29.595", "Si 1.930 0.005 30.935", "Si 3.871 3.848 32.411", "Si 1.926 1.922 18.684", "Si 1.927 3.846 20.047", "Si 3.851 7.697 21.408", "Si 3.851 1.920 22.774", "Si 5.780 5.773 24.130", "Si 5.784 7.694 25.497", "Si 0.003 3.852 26.855", "Si 0.005 5.763 28.237", "Si 1.948 1.926 29.573", "Si 1.977 3.831 30.963", "Si 3.859 0.021 32.294", "Si 5.774 5.771 18.684", "Si 5.774 7.697 20.044", "Si 7.699 3.846 21.405", "Si 7.699 5.772 22.763", "Si 1.921 1.921 24.130", "Si 1.921 3.850 25.484", "Si 3.849 7.692 26.841", "Si 3.848 1.921 28.188", "Si 5.757 5.768 29.574", "Si 5.757 0.011 30.903", "Si 0.003 3.819 32.230", "Si 5.774 1.922 18.683", "Si 5.773 3.846 20.046", "Si 7.699 7.697 21.404", "Si 7.699 1.921 22.766", "Si 1.921 5.775 24.126", "Si 1.918 7.696 25.493", "Si 3.846 3.850 26.839", "Si 3.845 5.770 28.204", "Si 5.756 1.938 29.559", "Si 5.740 3.846 30.945", "Si 7.675 0.009 32.251", "Si 3.876 5.853 33.714", "Si 5.837 1.866 35.117", "Si 5.760 3.864 36.368", "Si 3.871 1.869 33.757", "Si 5.871 5.785 35.003", "Si 6.613 7.634 36.326", "Si 0.004 5.749 33.540", "Si 1.863 1.847 35.014", "Si 1.833 3.895 36.179", "Si 5.948 6.898 38.513", "Si 7.677 1.924 33.620", "Si 1.863 5.878 34.959", "Si 1.401 7.690 36.438", "Si 3.659 4.083 37.575", "Er 5.676 3.975 39.400", "Er 3.044 6.722 39.163", "Er 0.394 1.217 38.985", "Si 0.079 3.909 37.706", "Si 3.244 2.158 38.978", "Si 5.222 1.135 39.633", "Si 0.239 5.863 39.315", "Er 3.417 1.698 41.843", "Er 0.677 4.452 41.851", "Er 5.841 6.790 41.637", "Si 6.653 1.963 41.486", "Si 0.972 7.603 41.480", "Si 3.501 4.554 41.106", "Si 2.927 6.532 42.212", "Si 5.469 3.890 42.260", "Er 1.055 7.014 44.403", "Er 6.006 2.046 44.413", "Er 3.428 4.463 44.232", "Si 4.252 7.311 44.085", "Si 6.288 5.265 44.103", "Si 1.043 2.055 43.442", "Si 0.550 4.080 44.739", "Si 3.055 1.566 44.741", "Er 6.353 4.620 46.962", "Er 3.604 7.373 46.951", "Er 1.033 2.058 46.776", "Si 1.843 4.913 46.637", "Si 3.888 2.868 46.625", "Si 6.413 7.422 46.098", "Si 5.851 1.713 47.321", "Si 0.705 6.878 47.324", "Er 3.966 2.242 49.485", "Er 1.215 4.995 49.491", "Er 6.364 7.386 49.315", "Si 7.196 2.516 49.227", "Si 1.490 0.526 49.229", "Si 4.027 5.053 48.665", "Si 3.459 7.031 49.893", "Si 6.005 4.482 49.894", "Er 1.565 7.548 52.061", "Er 6.525 2.588 52.061", "Er 3.952 4.975 51.882", "Si 4.786 0.121 51.748", "Si 6.797 5.809 51.748", "Si 1.627 2.650 51.205", "Si 1.063 4.636 52.427", "Si 3.613 2.085 52.427"], "doped": ["Si 1.615 5.769 7.744", "Si 1.963 7.694 9.030", "Si 3.884 3.835 10.389", "Si 3.846 5.757 11.750", "Si 5.771 1.899 13.110", "Si 5.773 3.822 14.471", "Si -0.002 7.663 15.834", "Si 7.697 1.886 17.195", "Si 1.615 1.920 7.745", "Si 1.963 3.845 9.030", "Si 3.884 7.684 10.389", "Si 3.846 1.907 11.749", "Si 5.771 5.749 13.110", "Si 5.773 7.671 14.472", "Si -0.002 3.813 15.833", "Si 7.697 5.735 17.195", "Si 5.465 5.769 7.745", "Si 5.813 7.694 9.030", "Si 0.034 3.835 10.390", "Si 7.696 5.757 11.749", "Si 1.921 1.899 13.110", "Si 1.923 3.822 14.471", "Si 3.848 7.663 15.832", "Si 3.847 1.886 17.193", "Si 5.465 1.920 7.744", "Si 5.813 3.845 9.030", "Si 0.034 7.684 10.389", "Si 7.696 1.907 11.749", "Si 1.921 5.749 13.110", "Si 1.923 7.671 14.471", "Si 3.848 3.813 15.832", "Si 3.847 5.735 17.193", "H 0.142 5.769 7.542", "H 2.182 5.769 6.371", "H 2.180 1.920 6.371", "H 0.142 1.920 7.544", "H 3.991 5.769 7.542", "H 6.031 5.769 6.371", "H 3.992 1.920 7.540", "H 6.032 1.920 6.372", "Si 1.923 5.727 18.556", "Si 1.922 7.650 19.917", "Si 3.846 3.791 21.283", "Si 3.845 5.716 22.643", "Si 5.772 1.853 24.004", "Si 5.770 3.778 25.361", "Si -0.003 7.618 26.747", "Si -0.004 1.854 28.101", "Si 1.929 5.669 29.460", "Si 1.912 -0.095 30.801", "Si 3.860 3.741 32.285", "Si 1.923 1.878 18.556", "Si 1.923 3.799 19.918", "Si 3.846 7.641 21.279", "Si 3.845 1.862 22.644", "Si 5.774 5.707 24.002", "Si 5.776 7.626 25.369", "Si -0.005 3.769 26.724", "Si -0.005 5.678 28.102", "Si 1.938 1.837 29.450", "Si 1.963 3.743 30.838", "Si 3.845 -0.110 32.148", "Si 5.771 5.727 18.555", "Si 5.770 7.650 19.915", "Si 7.695 3.791 21.276", "Si 7.693 5.714 22.635", "Si 1.916 1.855 24.000", "Si 1.914 3.780 25.356", "Si 3.841 7.617 26.713", "Si 3.839 1.843 28.064", "Si 5.751 5.679 29.442", "Si 5.753 -0.082 30.774", "Si -0.011 3.737 32.107", "Si 5.771 1.878 18.555", "Si 5.769 3.800 19.917", "Si 7.694 7.642 21.275", "Si 7.693 1.864 22.637", "Si 1.915 5.708 23.999", "Si 1.911 7.628 25.365", "Si 3.839 3.773 26.712", "Si 3.836 5.693 28.075", "Si 5.747 1.851 29.435", "Si 5.729 3.761 30.818", "Si 7.667 -0.079 32.131", "Si 3.863 5.739 33.605", "Si 5.801 1.691 34.951", "Si 5.605 3.704 36.123", "Si 3.848 1.734 33.594", "Si 5.864 5.707 34.900", "Si 6.638 7.533 36.262", "Si -0.010 5.663 33.425", "Si 1.864 1.720 34.880", "Si 1.966 3.792 35.983", "Si 6.004 6.953 38.519", "Si 7.668 1.844 33.497", "Si 1.842 5.815 34.850", "Si 1.410 7.605 36.368", "Si 3.651 4.085 37.560", "Er 5.763 4.089 39.405", "Er 3.084 6.758 39.139", "Er 0.405 1.265 38.982", "Se -0.025 3.577 37.354", "Si 3.245 2.154 38.932", "Si 5.247 1.211 39.585", "Si 0.278 6.140 39.641", "Er 3.396 1.751 41.822", "Er 0.682 4.488 41.886", "Er 5.801 6.864 41.683", "Si 6.686 2.014 41.454", "Si 0.924 7.651 41.479", "Si 3.517 4.611 41.086", "Si 2.901 6.570 42.197", "Si 5.477 3.934 42.242", "Er 1.041 7.058 44.391", "Er 6.004 2.075 44.407", "Er 3.431 4.498 44.227", "Si 4.226 7.357 44.069", "Si 6.274 5.311 44.113", "Si 1.086 2.149 43.539", "Si 0.535 4.136 44.770", "Si 3.075 1.607 44.757", "Er 6.340 4.638 46.963", "Er 3.603 7.388 46.948", "Er 1.038 2.081 46.784", "Si 1.862 4.927 46.646", "Si 3.892 2.899 46.637", "Si 6.412 7.445 46.099", "Si 5.851 1.733 47.322", "Si 0.699 6.889 47.321", "Er 3.961 2.247 49.485", "Er 1.211 4.999 49.490", "Er 6.359 7.393 49.312", "Si 7.199 2.523 49.229", "Si 1.487 0.530 49.228", "Si 4.025 5.063 48.675", "Si 3.453 7.035 49.894", "Si 6.001 4.488 49.896", "Er 1.565 7.548 52.061", "Er 6.525 2.588 52.061", "Er 3.952 4.975 51.882", "Si 4.786 0.121 51.748", "Si 6.797 5.809 51.748", "Si 1.627 2.650 51.205", "Si 1.063 4.636 52.427", "Si 3.613 2.085 52.427"]}, "notes_on_the_results": {"warnings": ["At the interface r²SCAN puts Se 0.12 eV lower as an interstitial, so the main values aren't those of its lowest site.", "On some of the other sites r²SCAN's Fermi level reaches a band edge, which limits their shifts.", "A form of the main sites' sort that r²SCAN puts up to 0.2 eV lower was set aside, in which an atom beside Se bonds to one beside its copy in the next cell. Where such forms were tried in a wider cell of bulk-like Si, they didn't survive.", "In r²SCAN the segregation energy from Er₃Si₅ changes by −0.30 eV at the lower density, so the main value isn't a lone dopant's."]}, "run_times": ["r²SCAN relaxation in our DFT code, 39 runs (145 to 146 atoms): 139 to 387 s each on 16 vCPUs (AMD EPYC).", "search of the dopant's sites with the learned potential PET-MAD (145 atoms): 653 s on 16 vCPUs (AMD EPYC).", "r²SCAN single point in our DFT code, 21 runs (2 to 146 atoms): 3 to 720 s each on 16 vCPUs (AMD EPYC).", "HSE06 single point in our DFT code, 6 runs (145 to 146 atoms): 1,120 to 5,384 s each on 60 vCPUs (AMD EPYC, Intel Xeon).", "HSE06 single point in our DFT code (2 atoms): 7 s on 16 vCPUs (AMD EPYC).", "run in our DFT code that needed a larger machine, 3 runs (145 atoms): 12 to 16 s each on 16 vCPUs (AMD EPYC).", "HSE06 single point in our DFT code, 3 runs (145 atoms): 2,251 to 2,386 s each on 32 vCPUs (AMD EPYC).", "r²SCAN relaxation in our DFT code, 5 runs (580 atoms): 565 to 1,180 s each on 60 vCPUs (AMD EPYC, Intel Xeon).", "r²SCAN single point in our DFT code, 3 runs (580 atoms): 306 to 1,018 s each on 32 vCPUs (AMD EPYC).", "run in our DFT code that needed a larger machine, 2 runs (580 atoms): 946 to 1,133 s each on 32 vCPUs (AMD EPYC).", "r²SCAN single point in our DFT code, 2 runs (580 atoms): 672 to 832 s each on 60 vCPUs (Intel Xeon).", "r²SCAN band edges of a bulk crystal in our DFT code, 2 runs (2 atoms): 5 s each on 16 vCPUs (AMD EPYC).", "HSE06 band edges of a bulk crystal in our DFT code (2 atoms): 7 s on 16 vCPUs (AMD EPYC)."]}